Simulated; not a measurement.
{"formula": "Sr3Pt2Sn3", "space_group": "C2/m", "property": "relaxed structure and formation energy", "method": {"name": "r²SCAN", "program": "our DFT code", "known_error": "On alloys and other crystals with few anions or none in our tests, it missed measured formation enthalpies by 0.05 eV per atom and volumes by 1.5% on average. Its competing phases and elements may have used any of our builds. Put on one zero, their energies agreed within 0.13 meV per atom in nine of ten, but about one magnetic run in fifty ended in another state."}, "notes": ["A learned potential took the relaxation's first steps, and DFT finished it. No distortion of lower symmetry was looked for, except any that an order of spins or orbitals brings, so the crystal may be unstable against one.", "The values with spin–orbit coupling rest on a further run, with no atom moved. All the others leave it out. In our tests on six compounds, our DFT code and VASP differed by 0.01 eV per atom on average in the coupling's effect on the formation energy.", "The hull is built from a list of measured and predicted phases of these elements, in the same method. Most of those were relaxed by a learned potential and then loosely by DFT, which in a few left the potential's cell as it was.", "In our tests the cohesive energies of 22 transition metals missed by 0.4 eV per atom on average, and a compound carries its elements' errors in proportion.", "The states at the Fermi level are averaged over about 0.1 eV.", "A label such as Sr1 counts that element's sites, in the structure's order.", "The formation energy is relative to fcc Sr (ferromagnetic in r²SCAN, unlike the real metal; the moments lower that metal by about 8 meV per Sr atom), fcc Pt and grey Sn.", "r²SCAN puts grey tin, the reference for Sn, about 0.1 eV per atom too far below white tin, the metal (against the real difference in Mehl et al., arXiv:2010.07168). So a metal's formation energy can be about 0.1 eV too high for each Sn atom, as our fit to measured intermetallics also finds, with a wide scatter. That changes its energy above the hull only where elemental Sn is a competing phase."], "values": {"formation_energy_eV_per_atom": -0.819, "energy_above_hull_meV_per_atom": 80, "cohesive_energy_eV_per_atom": 4.14, "band_gap_eV": 0.0, "states_at_fermi_level_per_eV_per_atom": 0.49, "unenhanced_sommerfeld_coefficient_mJ_per_K2_per_mol_of_atoms": 1.15, "density_g_per_cm3": 7.39, "volume_Å3_per_atom": 28.36, "magnetic_order": "none", "formation_energy_with_spin_orbit_eV_per_atom": -0.802, "band_gap_with_spin_orbit_eV": 0.0, "states_at_fermi_level_with_spin_orbit_per_eV_per_atom": 0.49, "dimensions_of_bonding": 3, "is_polar": false, "nearest_neighbours_Å": {"Pt–Sn": 2.65, "Sr–Pt": 2.96, "Sr–Sn": 3.39}, "neighbours": {"Sr1": "8 Sn (4 at 3.39 and 4 at 3.67 Å), 2 Pt at 3.73 Å and 4 Sr (2 at 3.81 and 2 at 4.06 Å)", "Sr2": "4 Pt (1 at 2.96, 1 at 3.08 and 2 at 3.48 Å, the nearest two 141° apart), 7 Sn (2 at 3.58 and 5 at 3.68 Å) and 2 Sr at 3.81 and 4.06 Å", "Pt": "3 Sn (2 at 2.65 and 1 at 2.78 Å), 2 Pt at 2.91 Å and 5 Sr (2 at 2.96 to 3.08 and 3 at 3.48 to 3.73 Å)", "Sn1": "8 Sr (4 at 3.58 and 4 at 3.67 Å) and 2 Sn at 3.63 Å", "Sn2": "3 Pt (2 at 2.65 and 1 at 2.78 Å), 7 Sr (2 at 3.39 and 5 at 3.68 Å) and 1 Sn at 3.63 Å"}, "lowest_mixture_of_other_formulas": [{"formula": "SrPtSn", "space_group": "Pnma", "share_of_atoms": 0.75, "formation_energy_eV_per_atom": -0.934, "structure_is_from": "the Materials Project"}, {"formula": "SrSn", "space_group": "Cmcm", "share_of_atoms": 0.25, "formation_energy_eV_per_atom": -0.795, "structure_is_from": "the Materials Project"}], "energy_above_that_mixture_meV_per_atom": 80}, "structure": {"cell": {"a": 17.539, "b": 4.649, "c": 5.689, "beta": 101.96}, "sites": [["Sr", "2a", 0, 0, 0], ["Sr", "4i", 0.1581, 0, 0.5702], ["Pt", "4i", 0.217, 0, 0.0964], ["Sn", "2d", 0, 0.5, 0.5], ["Sn", "4i", 0.3569, 0, 0.9392]], "relaxed_in": "r²SCAN", "before_relaxation": {"source": "a calculated one from the Alexandria database", "space_group": "C2/m", "cell": {"a": 17.539, "b": 4.683, "c": 5.721, "beta": 101.61}, "sites": [["Sr", "2a", 0, 0, 0], ["Sr", "4i", 0.1588, 0, 0.5731], ["Pt", "4i", 0.2169, 0, 0.0991], ["Sn", "2d", 0, 0.5, 0.5], ["Sn", "4i", 0.3582, 0, 0.9363]]}}, "notes_on_the_results": {"notes": ["Another structure of this formula, one from Alexandria in space group Cmcm, lies 55 meV per atom below the crystal. That structure has a formation energy of −0.874 eV per atom and 27.3 Å³ per atom, and is listed with 16 atoms in its primitive cell. On its own mesh of k-points, that structure's gap is zero in r²SCAN.", "No lower state came from starting with parallel or opposed spins. The first, coarse run had moments, which died in the relaxation."]}, "run_times": {"relaxation_and_ground_state": ["The learned potential PET-MAD, first guess at the structure, which DFT may not use (8 atoms): 12 s on 4 vCPUs (Intel Xeon).", "Our DFT code, r²SCAN single point, 7 runs (8 atoms): from 8 s (36 k-points, spin-polarised) to 19 s (144 k-points, spin-polarised, light settings) on 4 vCPUs (AMD EPYC), summing to 75 s.", "Our DFT code, r²SCAN single point, 5 runs: from 9 s (8 atoms, 405 k-points) to 32 s (16 atoms, 80 k-points, spin-polarised, light settings) on 16 vCPUs, summing to 90 s.", "Our DFT code, r²SCAN relaxation, 3 runs (8 atoms, 6 steps): from 18 s (196 k-points, spin-polarised) to 36 s (405 k-points) on 16 vCPUs, summing to 73 s.", "Our DFT code, r²SCAN single point with band energies (8 atoms, 240 k-points, bands at 282 k-points): 16 s on 16 vCPUs (Intel Xeon).", "Our DFT code, r²SCAN single point with density of states (8 atoms, 100 k-points, 800-point k-mesh for the density of states): 8 s on 16 vCPUs (Intel Xeon).", "Our DFT code, r²SCAN+SOC single point with density of states (8 atoms, 100 k-points, 800-point k-mesh for the density of states): 24 s on 16 vCPUs (AMD EPYC).", "Together these used 62 vCPU-minutes."]}}